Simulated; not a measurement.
{"formula": "ScB2", "space_group": "P6/mmm", "property": "surface energy and work function", "of": {"face": "(1 0 -1 0)", "termination": "half a plane of Sc, with B at 0.91 Å beneath it as cut"}, "method": {"name": "r²SCAN on a slab", "program": "dft", "known_error": "In our r²SCAN tests, work functions were 0.2 eV too low on average and up to 0.7 (37 faces of 16 crystals), and five elements' mean surface energies within 21% of measurement; compounds' are untested."}, "notes": ["The surface stress is rough: in our test on one face of a metal, it went from 0.8 to 1.9 N/m with the mesh and the thickness.", "The cut leaves half of one plane on each side, and a face that ends in a whole plane can have very different values.", "The slab is bare and stoichiometric. A learned potential (PET-OMat) chose its cut and starting positions, from which r²SCAN relaxed it. A reconstruction may have been missed, and no other thickness was tried."], "structure": {"cell": {"a": 3.142, "c": 3.526}, "sites": [["Sc", "1a", 0, 0, 0], ["B", "2d", "1/3", "2/3", 0.5]], "relaxed_in": "r²SCAN", "starting_structure": "a measured one from the Crystallography Open Database", "slab": {"atoms": 36, "thickness_A": 16.3, "surface_cell": {"a": 3.14, "b": 7.05, "gamma": 90.0}}}, "values": {"surface_energy_J_per_m2": 3.26, "work_function_eV": 2.76, "tensile_surface_stress_averaged_over_directions_N_per_m": 0.6, "outer_atoms_move_out_from_slab_middle_A": {"Sc": -0.04}}, "measured": ["Measured on ScB2 (P6/mmm): work function 2.9 eV (298 K).", "Measured on ScB2 (P6/mmm): work function 2.9 eV (Richardson constant 4.6 A/cm2K2).", "Measured on ScB2 (P6/mmm): work function 2.8 eV (Richardson value, stabilized emission, A = 4.6 A/cm2/K2, thermionic emission)."], "ground_state": {"method": "r²SCAN", "program": "dft", "energy_above_hull_meV_per_atom": 0, "magnetic_order": "none"}, "notes_on_the_results": {"notes": ["The cut breaks 54.1 Sc–B (2.53 Å), 27.1 Sc–Sc (3.14 to 3.53 Å) and 9.0 B–B (1.81 Å) bonds per nm², for the two new faces together.", "Another cut of this face gives 3.33 J/m², as the mean of its two sides."]}, "run_times": {"this_property": ["The learned potential PET-OMat, first guess at the structure, which DFT may not use (3 atoms): 10 s on 4 vCPUs (AMD EPYC).", "The learned potential PET-OMat, screening and relaxations of candidate slabs, 3 runs (at most 112 atoms): from 21 s (1 face) to 91 s (12 faces) on 16 vCPUs, summing to 2.4 min.", "r²SCAN relaxation in a fixed cell, 4 runs (cell with vacuum): from 53 s (21 atoms, 144 k-points, 4 steps) to 1.9 min (36 atoms, 72 k-points, 5 steps) on 16 vCPUs, summing to 5.0 min.", "r²SCAN relaxation in a fixed cell (12 atoms, 144 k-points, cell with vacuum, 4 steps): 15 s on 4 vCPUs (AMD EPYC).", "r²SCAN single point, 5 runs: from 6 s (6 atoms, 3,420 k-points) to 56 s (36 atoms, 144 k-points, cell with vacuum) on 16 vCPUs, summing to 2.2 min.", "r²SCAN single point, 5 runs: from 4 s (3 atoms, 6,156 k-points) to 54 s (3 atoms, 10,044 k-points) on 4 vCPUs (Intel Xeon), summing to 2.2 min.", "Together these used 2.7 vCPU-hours.", "These runs were for 5 cuts of its faces together."]}}